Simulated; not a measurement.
{"property": "core-level binding energies and their shifts (XPS)", "surface": "bare C54-TiSi₂(001)", "species": "C2H4 (ethylene), adsorbed whole. 2 of its C are each bonded to 1 Si and 1 Ti of the surface.", "structure_from": "r²SCAN+rVV10 in our DFT code relaxed it, after a search with a learned potential. It's the lowest structure found in which the adsorbate stays whole, and its reactions, which may lead lower, weren't searched for. In that functional it lies at -1.64 eV from the clean slab and the free adsorbate.", "series": ["Core levels after adsorption of the C2 hydrocarbons on bare C54-TiSi₂(001), changing the order of the C–C bond", "Core levels after adsorption of C2H4 on bare silicides and aluminides, changing the compound"], "slab": "The slab was cut from the bulk crystal, with 4 atomic layers. The lowest 2 are held at the bulk's places. Here its cell has 32 Ti, 64 Si, 2 C and 4 H in all, on 1.57 nm², which makes 0.64 of the added species per nm². This four-layer slab takes a slight (2×1) distortion, which is calculated and not a measured one. The clean face is metastable, as a rearranged form of a slab of 96 atoms lies about 1.1 eV lower in r²SCAN+rVV10.", "definition": "A binding energy is the energy that takes one electron out of that atom's core shell, with the other electrons relaxed and the nuclei held, as in the main line of an X-ray photoelectron spectrum (XPS). It counts from the Fermi level. For a shift from a gas, the clean face's work function is added. A shift is this line less the other, so that a positive one is a higher binding energy. Its initial-state part is the change in the depth of the shell's Kohn–Sham level without a hole, and its final-state part is the rest, which is negative where the hole is better screened. Satellites, multiplets and vibrations are left out.", "method": "Plane-wave PAW DFT in VASP 6.6.1, in r²SCAN, RPBE and PBEsol, all on that one structure, with a cutoff of 450 eV, real-space projectors, Gaussian smearing of 0.15 eV, a Γ-centred 3×3 mesh, and the Coulomb kernel cut off across the vacuum. The PAW files are Ti_sv, Si_GW, C and H. Each energy is the difference of two self-consistent total energies, with and without the hole (ΔSCF). The hole is spherical and has no spin, and the rest of the core is frozen. The runs have no spin. The electron goes to the Fermi level. Our own classical correction, for a charge and its mirror image with the calculated dipole, takes out the repulsion of the hole's periodic images. Charges are Bader's, from critic2, and count the hole's own. They're only a rough guide to a shift, since a hole makes its atom's basin swell, and the border between two atoms of one element moves easily. So a species' gain of Bader electrons overstates what the hole draws from the slab, most of all where its atom is bonded to the surface. A bond here is a distance within about 0.4 Å of the sum of two covalent radii.", "scale": "The calculation gives only differences, so each functional is made to match one measured line of each element, which no shift depends on: C 1s at 290.84 eV in CH4 gas (as given by Wang and Chong, 2025); Ti 2p3/2 at 453.8 eV from the Fermi level in titanium (as given by the X-Ray Data Booklet); Si 2p3/2 at 107.1 eV in SiH4 gas (our estimate from the 107.3 eV that Ozaki et al., 2016 give for Si 2p, which we take for the doublet's centre).", "known_errors": "Our lab check was on faces of metals, clean and with atoms or small molecules. r²SCAN missed 19 measured shifts of the substrate's own top atoms by 0.07 eV on average, or 20% of their mean size (RPBE by 0.06 eV and PBEsol by 0.06 eV), and by 0.1 at most, and had the right sign in 15 of the 15 of 0.2 eV or more. It missed 34 binding energies by 0.20 eV on average, or 0.05% (RPBE by 0.26 eV and PBEsol by 0.27 eV), and by 0.7 at most. In a change of those from one species or surface to another it missed by 0.29 eV, or 23% of the changes' mean size. That met our own marks. It had no case like this one, with such a species on this sort of substrate, so these values' errors may be larger. The scale of Ti is set in a metallic crystal, and carries over to other materials less well. On such scales r²SCAN's binding energies of gases were off from measurements by -0.1 to +0.1 eV for Sn, -1.2 to -0.3 eV for Ti, -1.1 to -0.3 eV for Cr, +0.3 to +0.4 eV for Fe and +0.2 to +0.9 eV for Co (at most 0.3%), and no other element was tested. A distance between such a line and another element's has that error too, and shifts between like compounds should be surer. On the molecules by which we chose the PAW files, r²SCAN's shifts differed on average from those of all-electron PySCF, whose whole core relaxes, by 0.05 eV for C (1%; 10 molecules; 0.03 eV in the final-state part alone), 0.09 eV for Ti (3%; 3 molecules; 0.10 eV in the final-state part alone) and 0.18 eV for Si (7%; 6 molecules; 0.11 eV in the final-state part alone). In tests on Al, Cu or Ru, a line moved by 0.02 eV on average and 0.07 at most with the holes twice as far apart, at the same coverage (6 holes, in PBEsol); by 0.01 eV on average and 0.02 at most with a finer k-mesh (6 holes, in PBEsol); by 0.04 eV on average and 0.14 at most with a cutoff of 600 eV and exact projectors (6 holes, in r²SCAN). At the top of a tall species the holes' distance moved one by 0.11 eV. No thicker slab of a metal was tested. No shift of a surface species from a free molecule was checked against measurements, and such a one also has the error of the face's vacuum level. The lines are for this coverage, and include the field of the species in the other cells. In three PBEsol tests outside metals, a quarter of the coverage moved a line by 0.14 to 0.37 eV, or 14 to 27% of the species' change to the vacuum level. A line also depends on its structure: bonds 0.02 Å shorter moved one molecule's Hf 4f by 0.22 eV.", "substrate": {"about": "Its own lines are of a hole in a supercell of 108 atoms of the bulk crystal, at the slab's calculated lattice. The scales' crystals have lattices of their own, so even a pure metal's line can differ a little from the one that sets its scale.", "binding_energy_eV": {"Ti 2p3/2": {"r²SCAN": 453.35, "RPBE": 453.39, "PBEsol": 453.36}, "Si 2p3/2": {"r²SCAN": 98.97, "RPBE": 99.08, "PBEsol": 99.16}}, "clean_face's_work_function_eV": {"r²SCAN": 3.76, "RPBE": 3.66, "PBEsol": 3.84}, "work_function_with_the_species_in_r²SCAN_eV": 3.64}, "lines": [{"line": "C 1s", "atom": "C1", "which_is": "C in C2H4, bonded to 2 H and C, and to Si and Ti of the surface", "atoms_like_it_with_itself": 2, "bond_lengths_ang": {"H": [1.1, 1.12], "C": [1.52], "surface Si": [1.96], "surface Ti": [2.75]}, "height_over_the_clean_face's_outermost_heavy_atom_ang": 1.8, "binding_energy_eV": {"r²SCAN": 284.44, "RPBE": 284.44, "PBEsol": 284.52}, "shifts": [{"from": "free C2H4's C bonded to 2 H and C", "eV": {"r²SCAN": -2.63, "RPBE": -2.71, "PBEsol": -2.57}, "initial-state_part_in_r²SCAN_eV": 0.58, "final-state_part_in_r²SCAN_eV": -3.21}], "in_r²SCAN": {"bader_charge_without_and_with_the_hole_e": [-0.59, -1.29], "species'_gain_of_bader_electrons_with_the_hole": 0.51, "correction_for_the_hole's_images_already_included_eV": -0.01}}, {"line": "Ti 2p3/2", "atom": "Ti2", "which_is": "surface Ti bonded to 8 Si, and to C of the species", "atoms_like_it_with_itself": 2, "bond_lengths_ang": {"Si": "2.53 to 3.05", "species C": [2.75]}, "height_over_the_clean_face's_outermost_heavy_atom_ang": 0.0, "binding_energy_eV": {"r²SCAN": 453.75, "RPBE": 453.75, "PBEsol": 453.72}, "shifts": [{"from": "the substrate's own line", "eV": {"r²SCAN": 0.39, "RPBE": 0.36, "PBEsol": 0.36}, "initial-state_part_in_r²SCAN_eV": 0.73, "final-state_part_in_r²SCAN_eV": -0.34}], "in_r²SCAN": {"bader_charge_without_and_with_the_hole_e": [1.22, 0.82], "correction_for_the_hole's_images_already_included_eV": 0.0}}, {"line": "Si 2p3/2", "atom": "Si3", "which_is": "surface Si bonded to 3 Si and 4 Ti, and to C of the species", "atoms_like_it_with_itself": 2, "bond_lengths_ang": {"Si": [2.54, 2.58, 2.58], "Ti": [2.65, 2.66, 2.7, 3.05], "species C": [1.96]}, "height_over_the_clean_face's_outermost_heavy_atom_ang": 0.1, "binding_energy_eV": {"r²SCAN": 99.3, "RPBE": 99.38, "PBEsol": 99.46}, "shifts": [{"from": "the substrate's own line", "eV": {"r²SCAN": 0.33, "RPBE": 0.3, "PBEsol": 0.3}, "initial-state_part_in_r²SCAN_eV": 0.3, "final-state_part_in_r²SCAN_eV": 0.03}], "in_r²SCAN": {"bader_charge_without_and_with_the_hole_e": [0.16, -0.56], "correction_for_the_hole's_images_already_included_eV": 0.0}}], "agreement_of_the_functionals": {"shifts_whose_sign_they_agree_on": 3, "shifts_whose_sign_they_disagree_on": 0, "their_mean_span": "0.07 eV, or 6% of the shifts' mean size"}, "clean_face's_top_atoms'_binding_energies_in_r²SCAN_eV": ["Si bonded to 2 Si and 4 Ti, 0.1 Å deep: 99.04", "Ti bonded to 8 Si, 0.1 Å deep: 453.74", "Ti bonded to 10 Si, 2.2 Å deep: 453.35", "Ti bonded to 10 Si, 2.1 Å deep: 453.68", "Si bonded to 2 Si and 5 Ti, 2.2 Å deep: 99.11"], "structure": {"about": "In Å, with z along the outward normal. The atoms with lines are numbered, and the rest of the species and the slab's nearest atoms follow.", "cell_ang": [[12.547, 0.0, 0.0], [-1.763, 12.492, 0.0], [0.0, 0.0, 20.0]], "atoms": ["C1 0.00 0.00 0.00", "Ti2 -2.04 -0.16 -1.83", "Si3 -0.13 2.22 -1.70", "C 0.47 1.44 0.00", "H 0.08 2.06 0.82", "H 1.57 1.47 0.18", "H 0.39 -0.62 0.82", "H -1.10 -0.02 0.19", "Si 0.59 -0.77 -1.70", "Ti 2.50 1.61 -1.83", "Si -1.52 -1.41 -3.97", "Si -2.66 2.35 -1.85", "Si -0.62 3.32 -3.99", "Si 1.50 4.21 -1.83", "Si -2.48 1.21 -3.98", "Ti 0.23 0.72 -3.85", "Ti -1.18 4.66 -1.89", "Si -3.91 -2.05 -1.79", "Si -4.72 0.36 -1.83", "Si -1.04 -2.77 -1.83", "Si 1.98 2.86 -3.97", "Ti -4.26 -0.85 -4.02", "Si 3.12 -0.90 -1.85"]}, "run_times": ["the ground state of a slab in VASP, in PBEsol and then RPBE and then r²SCAN (102 atoms): 3,088 s on 16 vCPUs (AMD EPYC).", "a core hole of a slab in VASP, in PBEsol and then RPBE and then r²SCAN, 3 runs (102 atoms): 2,577 to 3,713 s each on 16 vCPUs (AMD EPYC)."]}